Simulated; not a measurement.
{"formula": "Si", "space_group": "Cmcm", "property": "elastic stiffness", "method": {"name": "r²SCAN, from the stresses under strains of about 1% with the atoms relaxed, at 0 K", "program": "dft", "known_error": "In our tests of r²SCAN on semiconductors and insulators without moments, the bulk modulus was typically 6% from the measured one (167 crystals), and the shear modulus 4%, mostly too high (57)."}, "notes": ["The constants are the independent ones, in Voigt's notation, with x along a and y in the plane of a and b.", "The first three moduli are a polycrystal's, as Hill's means of Reuss's and Voigt's bounds, and they give the sound speeds and the Debye temperature. The hydrostatic bulk modulus is a single crystal's, in the limit of zero pressure. The minimum conductivity is Cahill's estimate of what vibrations alone would carry in the same solid fully disordered, at high temperature, and isn't the crystal's.", "An elastically stable crystal can still have unstable vibrations."], "caution": "The crystal's structure or ground state is in some doubt; see the notes after the results.", "structure": {"cell": {"a": 3.83, "b": 10.719, "c": 12.685}, "sites": [["Si", "8f", 0, 0.0287, 0.0906], ["Si", "8f", 0, 0.2427, 0.0549], ["Si", "8f", 0, 0.4287, 0.1573]], "relaxed_in": "r²SCAN", "starting_structure": "a calculated one from the Materials Project"}, "values": {"bulk_modulus_GPa": 84.3, "shear_modulus_GPa": 52.3, "young_modulus_GPa": 130, "poisson_ratio": 0.24, "elastically_stable": true, "elastic_constants_GPa": {"C11": 171, "C12": 37.2, "C13": 36.5, "C22": 207, "C23": 43.1, "C33": 152, "C44": 36.7, "C55": 42.5, "C66": 53.4}, "density_g_per_cm3": 2.15, "hydrostatic_bulk_modulus_GPa": 83.7, "bulk_modulus_bounds_GPa": [83.7, 84.9], "shear_modulus_bounds_GPa": [50.5, 54.1], "universal_anisotropy_index": 0.37, "bulk_over_shear_modulus": 1.61, "young_moduli_along_x_y_z_GPa": [159, 190, 139], "linear_compressibilities_along_x_y_z_per_TPa": [4.17, 3.11, 4.68], "longitudinal_sound_speed_km_per_s": 8.47, "transverse_sound_speed_km_per_s": 4.93, "mean_sound_speed_km_per_s": 5.47, "debye_temperature_K": 584, "minimum_lattice_thermal_conductivity_W_per_m_K": 1.3}, "measured": ["Measured on Si (diamond, Fd-3m): Debye temperature 625 K (mean value).", "Measured on Si (Fd-3m): Debye temperature 645 K (single crystal, 280 K).", "Measured on Si (3-layer polytype, Fd-3m): Debye temperature 625 K (calorimetric, fitted where Cm = half of 3R).", "Measured on Si (diamond cubic, Fd-3m): Poisson's ratio 0.28 (300 K, (100) orientation).", "Measured on Si (Fd-3m): Poisson's ratio 0.279.", "Measured on Si (Fd-3m): Poisson's ratio 0.22 (298 K).", "Measured on Si (Fd-3m): Young's modulus 165 GPa (bulk).", "Measured on Si (Fd-3m): Young's modulus 169 GPa (single crystal, bulk crystal).", "Measured on Si (Fd-3m): Young's modulus 160 GPa (298 K).", "Measured: bulk modulus 91 GPa (powder, synchrotron X-ray diffraction in a diamond anvil cell).", "Measured: density 2.163 g/cm³ (Si24).", "Measured on Si (Fd-3m): longitudinal speed of sound 9.04 km/s.", "Measured on Si (Fd-3m): longitudinal speed of sound 8.4 km/s (298 K).", "Measured on Si (Fd-3m): longitudinal speed of sound 9050 m/s (average value).", "Measured on Si (Fd-3m): shear modulus 66.2 GPa.", "Measured on Si (Fd-3m): shear modulus 64.1 GPa.", "Measured on Si (Fd-3m): transverse speed of sound 5.41 km/s.", "Measured on Si (Fd-3m): transverse speed of sound 5.34 km/s.", "Measured on Si (Fd-3m): transverse speed of sound 5.33 km/s."], "ground_state": {"method": "r²SCAN", "program": "dft", "energy_above_hull_meV_per_atom": 110, "magnetic_order": "none"}, "notes_on_the_results": {"notes": ["The remaining notes are on the crystal's structure and ground state.", "Another structure of this formula, a measured one (COD 4104917) in space group Fd-3m, lies 110 meV per atom below the crystal.", "At its size, the gap in r²SCAN is typically 20 to 40% too narrow, by our tests, and can be under half the real one."]}, "run_times": {"this_property": ["r²SCAN relaxation in a fixed cell for the elastic constants, 7 runs (12 atoms, 192 k-points): from 8 s (2 steps) to 14 s (4 steps) on 16 vCPUs (AMD EPYC), summing to 84 s."]}}